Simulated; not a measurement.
{"formula": "RhPdGa2", "space_group": "P4/mmm", "property": "Bader charges", "method": {"name": "r²SCAN, with Bader's analysis of the density", "program": "our DFT code", "known_error": "In our tests on over 100 crystals, our DFT code's and VASP's mean charges of an element differed by 0.01 e in the median, and by about 0.3 e at most, in perchlorates, where our DFT code's match a calculation with all the electrons."}, "notes": ["A Bader charge is not an oxidation state: in a salt it's usually smaller, and in an alloy it also counts how the atoms share the space.", "Our own script averages the atoms' charges, and gives any maximum of the density on a bond between two like atoms of a non-metal or metalloid to those atoms.", "Electrons between the atoms, as in an electride, count as an atom's unless the density has a maximum there."], "structure": {"cell": {"a": 4.08, "c": 3.375}, "sites": [["Rh", "1a", 0, 0, 0], ["Pd", "1c", 0.5, 0.5, 0], ["Ga", "2e", 0, 0.5, 0.5]], "relaxed_in": "r²SCAN", "starting_structure": "a calculated one from the Alexandria database"}, "values": {"mean_charges_e": {"Rh": -0.6, "Pd": -0.57, "Ga": 0.59}, "mean_basin_volumes_Å3": {"Rh": 16.6, "Pd": 16.3, "Ga": 11.6}}, "ground_state": {"method": "r²SCAN", "program": "our DFT code", "energy_above_hull_meV_per_atom": 90, "magnetic_order": "none"}, "run_times": {"this_property": ["Our DFT code, r²SCAN single point with Bader charges (4 atoms, 3,584 k-points): 29 s on 4 vCPUs (Intel Xeon)."]}}